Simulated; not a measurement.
{"formula": "CaInF5", "space_group": "C2/c", "property": "relaxed structure and formation energy", "method": {"name": "r²SCAN", "program": "dft", "known_error": "On oxides and halides in our tests, it missed measured formation enthalpies by 0.07 eV per atom and volumes by 1% on average. Its competing phases and elements may have used any of our builds. Put on one zero, their energies agreed within 0.13 meV per atom in nine of ten, but about one magnetic run in fifty ended in another state."}, "notes": ["A learned potential took the relaxation's first steps, and DFT finished it. No distortion of lower symmetry was looked for, except any that an order of spins or orbitals brings, so the crystal may be unstable against one.", "The hull is built from a list of measured and predicted phases of these elements, in the same method. Most of those were relaxed by a learned potential and then loosely by DFT, which in a few left the potential's cell as it was.", "A label such as F1 counts that element's sites, in the structure's order.", "The formation energy is relative to fcc Ca, tetragonal In and F₂ molecules.", "The gap of a halide in r²SCAN is typically 25 to 35% too narrow, by our tests."], "values": {"formation_energy_eV_per_atom": -3.39, "energy_above_hull_meV_per_atom": 32, "cohesive_energy_eV_per_atom": 4.66, "band_gap_eV": 5.95, "gap_is_direct": true, "least_direct_gap_eV": 5.95, "density_g_per_cm3": 3.68, "volume_Å3_per_atom": 16.13, "magnetic_order": "none", "dimensions_of_bonding": 3, "is_polar": false, "nearest_neighbours_Å": {"In–F": 2.03, "Ca–F": 2.2}, "neighbours": {"Ca": "7 F at 2.20 to 2.53 Å [distorted CaF₇ pentagonal bipyramid]", "In": "6 F (2 at 2.03, 2 at 2.08 and 2 at 2.11 Å) [InF₆ octahedron, angles 79 to 101°]", "F1": "2 In at 2.11 Å (141° apart) and 1 Ca at 2.40 Å", "F2": "1 In at 2.08 Å and 2 Ca at 2.30 and 2.53 Å", "F3": "1 In at 2.03 Å and 1 Ca at 2.20 Å"}, "shortest_distances_of_other_pairs_Å": {"Ca–In": 3.69, "In–In": 3.97}, "lowest_mixture_of_other_formulas": [{"formula": "InF3", "space_group": "R-3c", "share_of_atoms": 0.571, "formation_energy_eV_per_atom": -2.804, "structure_is_from": "the Materials Project"}, {"formula": "CaF2", "space_group": "Fm-3m", "share_of_atoms": 0.429, "formation_energy_eV_per_atom": -4.245, "structure_is_from": "the Materials Project"}], "energy_above_that_mixture_meV_per_atom": 32}, "structure": {"cell": {"a": 9.325, "b": 6.735, "c": 7.945, "beta": 115.2}, "sites": [["Ca", "4e", 0, 0.4613, 0.25], ["In", "4a", 0, 0, 0], ["F", "4e", 0, 0.1044, 0.25], ["F", "8f", 0.0122, 0.3052, 0.9661], ["F", "8f", 0.2397, 0.025, 0.6255]], "relaxed_in": "r²SCAN", "before_relaxation": {"source": "a calculated one, made by putting other elements into a structure from the Materials Project or the Crystallography Open Database and relaxing it with the learned potential PET-OMat", "space_group": "C2/c", "cell": {"a": 9.433, "b": 6.86, "c": 8.05, "beta": 115.11}, "sites": [["Ca", "4e", 0, 0.4646, 0.25], ["In", "4a", 0, 0, 0], ["F", "4e", 0, 0.1067, 0.25], ["F", "8f", 0.0122, 0.304, 0.9645], ["F", "8f", 0.2402, 0.0237, 0.6255]]}}, "notes_on_the_results": {"notes": ["Through its 7 F, Ca shares edges with 2 Ca and 2 In, and corners with 4 In. Through its 6 F, In shares edges with 2 Ca, and corners with 4 Ca and 2 In (In–F–In 141°).", "Another structure of this formula, one built by analogy in space group P2_1/c, lies 1 meV per atom below the crystal, which counts as a tie, and its volume is about 2% smaller.", "The relaxed crystal is itself among the listed phases, one built by analogy.", "No moments survive from a start with parallel spins.", "The band gap is direct, at Γ."]}, "run_times": {"relaxation_and_ground_state": ["The learned potential PET-MAD, first guess at the structure, which DFT may not use (14 atoms): 29 s on 4 vCPUs (AMD EPYC).", "r²SCAN single point, 2 runs (14 atoms): 9 s (192 k-points) and 14 s (48 k-points, spin-polarised) on 4 vCPUs.", "r²SCAN relaxation (14 atoms, 48 k-points, 5 steps): 7 s on 4 vCPUs (AMD EPYC 9R45).", "r²SCAN single point with band energies (14 atoms, 48 k-points, bands at 106 k-points): 15 s on 4 vCPUs (AMD EPYC 9R45).", "r²SCAN single point with band energies (14 atoms, 48 k-points, bands at 5 k-points): 3 s on one H100 GPU.", "Together these used 4.9 vCPU-minutes and 3 s of an H100."]}}